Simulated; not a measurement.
{"formula": "CsGd2CuS4", "space_group": "Cmcm", "property": "refractive index and optical absorption", "method": {"name": "r²SCAN+rVV10 by independent particles, moved to HSE06's gap, without excitons, local fields, phonons or spin–orbit coupling", "program": "dft", "known_error": "We have no test on magnets, and in our tests on 54 other crystals with direct gaps over 1.2 eV, it missed the refractive index measured below the gap by 3% on average."}, "notes": ["In a magnet one shift for all transitions is crude, and those within an ion's own shell, which colour many such crystals, are missing. r²SCAN+rVV10 misplaces the f levels of Gd, so the transitions from or to them are unreliable.", "The onsets share the error of HSE06's gap. In our tests on 80 compounds of Cu or Ag, HSE06 missed the measured gap by 0.35 eV on average, and was usually too narrow.", "Coordinates of k are in the reciprocal axes of the conventional cell.", "The remaining notes are on the crystal's structure and ground state.", "The gap in r²SCAN+rVV10 is typically 20 to 30% too narrow, by our tests.", "r²SCAN+rVV10 can choose the wrong magnetic order, or give one to a crystal that really has none."], "caution": "Some of these results are doubtful; see the notes after them.", "values": {"refractive_index_at_long_wavelengths": 2.42, "electronic_permittivity": 5.84, "refractive_index_at_589_nm": 2.6, "refractive_index_at_589_nm_by_polarisation": {"along a": 2.61, "along b": 2.49, "along c": 2.69}, "birefringence_at_long_wavelengths": 0.132, "birefringence_at_589_nm": 0.2, "abbe_number": null, "onset_of_direct_absorption_at_1_per_μm_eV": 2.8, "onset_above_band_gap_eV": 0.87, "onset_of_direct_absorption_at_10_per_μm_eV": 3.3, "direct_absorption_at_589_nm_per_μm": 0.56, "efficiency_of_an_ideal_solar_cell_0.5_μm_thick_by_direct_absorption_percent": 12.2}, "structure": {"cell": {"a": 4.013, "b": 14.076, "c": 13.833}, "sites": [["Cs", "4c", 0, 0.1043, 0.25], ["Gd", "8f", 0, 0.3658, 0.0603], ["Cu", "4c", 0, 0.8308, 0.25], ["S", "4a", 0, 0, 0], ["S", "4c", 0, 0.4163, 0.25], ["S", "8f", 0, 0.2572, 0.6077]], "relaxed_in": "r²SCAN+rVV10", "starting_structure": "a calculated one, made by putting other elements into a structure from the Materials Project or the Crystallography Open Database and relaxing it with the learned potential PET-OMat"}, "ground_state": {"method": "r²SCAN+rVV10", "program": "dft", "energy_above_hull_meV_per_atom": 0, "magnetic_order": "antiferromagnetic"}, "notes_on_the_results": {"notes": ["Every transition is moved up by 0.75 eV, which makes the least direct gap 1.97 eV, as in HSE06. The band gap in HSE06 is 1.93 eV, and without phonons nothing is absorbed between the two.", "The transition across r²SCAN+rVV10's least direct gap, at the zone-boundary point k = (0, 1, 0), is forbidden or nearly so: its Kane energy 2|p|²/m is under 0.01 eV. The first transition at that point whose mean Kane energy is 1 eV or more lies 1.92 eV higher.", "Direct absorption that is under 1 per μm, but can still matter in a thick piece, begins at the least direct gap of 1.97 eV.", "Some polarisation reaches 1 per μm at 2.07 eV, but from 2.18 to 2.74 eV none does, and only at 2.88 eV do they all. By axis, it is first reached at 2.87 eV along a, 2.07 eV along b and 2.74 eV along c. In between, the strongest absorption falls back to 0.69 per μm, at 2.72 eV.", "Up to 9 eV, the mean ε₂, smoothed by 0.1 eV, has peaks of 7.0 at 4.2 eV, 6.2 at 5.0 eV, 6.3 at 7.0 eV and 6.5 at 8.4 eV.", "Light of 589 nm lies above the direct gap, so the index there is the real part of a complex one, which we haven't tested and which can change fast with the wavelength. The mean index rises by 0.1364 from 656 to 486 nm, for an Abbe number of 11.7, which doesn't count, since the crystal absorbs at or near those wavelengths.", "Sunlight (AM1.5G) offers 16.3 mA/cm² above the band gap of 1.93 eV, of which a film 500 nm thick on a mirror, with no reflection at its front, absorbs 8.3. With only the radiative loss of a perfect absorber with that gap, a film's efficiency would be 12.2%.", "A weaker band lies below the main absorption, and the onset at 1 per μm may be either's."]}, "run_times": {"this_property": ["HSE06 single point with band energies (16 atoms, 24 k-points, bands at 3 k-points, spin-polarised): 81 s on 16 vCPUs (Intel Xeon).", "r²SCAN+rVV10 single point with independent-particle optics (16 atoms, 96 k-points, 208 bands, k·p interpolation between the k-points, spin-polarised): 91 s on 16 vCPUs (Intel Xeon).", "r²SCAN+rVV10 single point with independent-particle optics (16 atoms, 96 k-points, 1 k-point for the optics, 72 empty bands, spin-polarised): 1.8 min on 16 vCPUs (Intel Xeon).", "Together these used 74 vCPU-minutes."]}}